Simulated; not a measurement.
{"formula": "CrSi4O10", "space_group": "P-1", "property": "band gap and magnetic moments under pressure", "method": {"name": "r²SCAN+U (U = 1 eV on Cr), from cells of slightly less and more volume with the shape and atoms relaxed, at 0 K", "program": "dft", "known_error": "In our tests of r²SCAN on nine mostly stiff crystals without moments, the gap's dE/d ln V was on average 1.0 eV from the measured one and its dE/dP 7 meV per GPa, though a soft crystal's error per GPa can be many times that, and those tests say nothing of a magnet's slopes."}, "notes": ["The remaining notes are on the crystal's structure and ground state.", "In our tests on oxides, the gap in r²SCAN with a U missed measured ones by 0.5 eV on average, and was about as often too wide as too narrow.", "r²SCAN+U can choose the wrong magnetic order, or give one to a crystal that really has none."], "caution": "Some of these results are doubtful; see the notes after them.", "values": {"gap_slope_with_pressure_meV_per_GPa": 79.7, "gap_slope_with_log_volume_eV": -2.69, "least_direct_gap_slope_with_log_volume_eV": null, "log_moment_slope_with_log_volume": 0.07, "hydrostatic_bulk_modulus_GPa": 33.7}, "structure": {"cell": {"a": 7.128, "b": 8.086, "c": 9.506, "alpha": 109, "beta": 102.5, "gamma": 108.19}, "sites": [["Cr", "2i", 0.2195, 0.1769, 0.0865], ["Si", "2i", 0.0985, 0.8991, 0.2625], ["Si", "2i", 0.2709, 0.6011, 0.2513], ["Si", "2i", 0.3318, 0.1194, 0.7721], ["Si", "2i", 0.4737, 0.7994, 0.611], ["O", "2i", 0.0684, 0.9657, 0.1141], ["O", "2i", 0.1039, 0.1105, 0.6863], ["O", "2i", 0.106, 0.6918, 0.2054], ["O", "2i", 0.1519, 0.3742, 0.1317], ["O", "2i", 0.3189, 0.055, 0.4036], ["O", "2i", 0.3236, 0.6352, 0.4352], ["O", "2i", 0.3456, 0.9207, 0.6803], ["O", "2i", 0.3591, 0.1517, 0.9559], ["O", "2i", 0.4451, 0.287, 0.2709], ["O", "2i", 0.4843, 0.6996, 0.2217]], "relaxed_in": "r²SCAN+U (U = 1 eV on Cr)", "starting_structure": "a calculated one from the Alexandria database"}, "ground_state": {"method": "r²SCAN+U", "program": "dft", "energy_above_hull_meV_per_atom": 95, "band_gap_eV": 2.05, "magnetic_order": "ferromagnetic", "kind_of_order_is_decided_in_this_method": false}, "notes_on_the_results": {"notes": ["With 2% less and more volume (steps of 0.02 in ln V), and the shape and atoms relaxed, in the same magnetic order, the pressure changes by +0.59 and −0.75 GPa, which is a bulk modulus of 33.7 GPa. Each 1% of volume changes a by 0.28%, b by 0.35% and c by 0.30%, and the angles too.", "The r²SCAN+U gap changes by +47 meV when squeezed and by −61 meV when stretched, so dE/d ln V is −2.69 eV and dE/dP is 79.7 meV per GPa.", "The least direct gap changes by +39 meV when squeezed and by −61 meV when stretched. Those make no single slope. The squeezed side alone gives a dE/d ln V of −1.96 eV and the stretched side −3.05, and neither counts as a result.", "The integral of the spin density's size, which is 0.15 μB per atom, changes by −0.10% when squeezed and by +0.17% when stretched, so d ln m/d ln V is 0.07. The net moment doesn't change.", "The remaining notes are on the crystal's structure and ground state.", "The magnetic order is undecided, since the lowest states are too close to rank with confidence."]}, "run_times": {"this_property": ["r²SCAN+U relaxation in a fixed cell, 11 runs (30 atoms, 100 k-points, spin-polarised): from 47 s (1 step) to 2.4 min (5 steps) on 16 vCPUs (AMD EPYC), summing to 20 min.", "r²SCAN+U single point with band energies, 3 runs (30 atoms, 100 k-points, spin-polarised): from 51 s (bands at 55 k-points) to 56 s (bands at 54 k-points) on 16 vCPUs, summing to 2.6 min.", "Together these used 6.1 vCPU-hours."]}}